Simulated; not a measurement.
{"material": "Ru₂Si on In₂AsP(110)", "family": "semiconductors under one contact", "design": {"semiconductor": "In2AsP", "face": "(110)", "contact": "Ru2Si"}, "name": "Ru₂Si on In₂AsP(110)", "semiconductor": "In2AsP", "semiconductor_face": "(110)", "contact": "Ru2Si", "contact_structure": "Co₂Si type", "contact_space_group": "Pnma", "spin": "none, so any magnetic order is left out", "terminating_element": null, "segregated_element": null, "method": "Periodic cells of alternating semiconductor and contact, each with two interfaces and its own orientation of the contact, which takes the strain. The learned potential PET-MAD chose each cell's endings and arrangement. Our DFT code then relaxed all but the semiconductor's middle in r²SCAN (PAW, 480 eV). A barrier joins r²SCAN's Fermi level to the bulk's HSE06 band edges through the electrostatic potential in that middle, with spin–orbit coupling in the valence edge. It and the interface energy are means of the cell's two interfaces. The interface energy is against the bulk semiconductor and the strained contact, whose strain energy is the learned potential's, at the chemical potentials given, which are in the middle of any range that is left free, and against the pure element for any added atoms. That with no reservoir has each cell at the potentials that favour it least, of those that the two crystals allow with the difference between the two mixed elements held as given. A relaxation has settled once its forces are under 0.12 eV/Å and the next step promises under 0.03 eV, or once they are under 0.35 eV/Å and two steps have gained under 0.03 eV.", "check_against_measurements": {"summary": "The calculated electron barriers were compared with 84 published values, for cleanly laid metals and a few silicides on 16 semiconductors, and their difference between two semiconductors under one contact was 0.42 eV off (root mean square), or 0.38 eV without two partly finished cases. Diamond, SiC, GaN and ZnO were then set aside, as their barriers had been 0.6 to 1.2 eV off in separate checks of changing the contact, and on the other eleven it was 0.30 eV off, against 0.58 eV for predicting none, with barriers that were 0.16 eV too low on average, and nearly 0.4 eV on ZnS, ZnTe and CdTe. The difference between two contacts on one III–V crystal was worse than predicting none, and so was that between two nitrides or other such compounds on Si or Ge. On Ge, counting a later comparison, six of the seven contacts that were calculated under 0.35 eV measure 0.49 to 0.60. The ordered alloys, InAs, GaSb, AlSb, AlP, BP, BAs, BeTe, CdSe, the polar faces of CdS, compound contacts on any of these but Si and Ge, hole barriers, interface energies and the effect of changing the face are unchecked.", "properties": {"electron barrier": {"bar": "missed, with an error in a change of 0.42 eV, against a bar of 0.40 and 1.50 for predicting no change, once two partly finished cases are counted", "least_change_taken_as_resolved": "0.45 eV"}}, "failed": {"a barrier's change between two contacts on one III–V crystal": "an error in a change of 0.22 eV, against a bar of 0.40 and 0.17 for predicting no change", "a barrier's change between two nitrides or other such compounds on Si or Ge": "an error in a change of 0.36 eV, against a bar of 0.40 and 0.26 for predicting no change"}}, "notes": ["with one cell, the barrier is that of the arrangement found, and another search could give a different one", "arsenic's chemical potential is against its layers as r²SCAN relaxed them, which lie much further apart than in grey arsenic", "every interface is clean and at 0 K; the search lets the outer 3 to 4 Å of each crystal mix, which for a reactive metal can take up most or all of the contact, as that may be only 11 Å thick", "the search is short and can miss the lowest arrangement, and the barriers have no image lowering or band bending", "the k-mesh is shifted to leave out the zone's centre, so states at a band's very edge aren't sampled; a negative barrier means that the Fermi level lies in the band, and its size is rough", "VASP supplied the band edges' small steps from the k-mesh to the true extrema, and the spin–orbit shift", "the two mixed elements' chemical potentials differ as the energies of formation of InAs and InP do, or as nearly as the contact allows", "In₂AsP is an ordered crystal, which stands for the alloy with equal parts"], "caution": "Some of these results are doubtful; see the notes after them.", "electron_barrier_eV": -0.16, "hole_barrier_eV": 0.91, "hse06_band_gap_eV": 0.75, "interface_energy_J_per_m2": 0.95, "interface_energy_with_no_reservoir_J_per_m2": 0.95, "values_are": "means over the cells", "cells_without_a_result": 0, "barrier_standard_error_eV": 0.16, "barrier_standard_error_is": "from the difference between a cell's two interfaces", "chemical_potentials_against_the_elements_eV": {"In": -0.37, "As": -0.39, "P": -0.37, "Ru": -0.3, "Si": -0.6}, "cells": [{"contact_face": "(010)", "contact_strains_percent": [-0.6, -1.2], "area_angstrom2": 76.5, "formula": "As18In40P22Ru56Si28", "electron_barrier_eV": -0.16, "hole_barrier_eV": 0.91, "interface_energy_J_per_m2": 0.95, "rough_electron_barriers_at_the_semiconductors_upper_and_lower_faces_from_the_field_in_its_middle_eV": [-0.32, 0.0], "k_mesh": [4, 4, 1], "largest_force_eV_per_angstrom": 0.07, "relaxation_settled": true, "thickest_mixed_layer_angstrom": 0.0, "contact_atoms": 84, "contact_atoms_over_3.6_angstrom_from_the_semiconductors": 59, "structure_from_the_learned_potential": {"lattice_angstrom": [[4.248, 6.001, 0.0], [-8.496, 6.001, 0.0], [4.343, -0.203, 42.348]], "species": ["Ru", "Ru", "Ru", "Ru", "Ru", "Si", "Si", "Ru", "Ru", "Ru", "Si", "Si", "Si", "Ru", "Si", "Si", "Si", "Ru", "Ru", "Ru", "Ru", "Ru", "Ru", "Ru", "P", "P", "P", "P", "In", "In", "In", "In", "As", "In", "As", "In", "As", "P", "P", "In", "In", "P", "In", "As", "As", "As", "In", "In", "In", "In", "P", "In", "P", "In", "P", "As", "As", "As", "In", "In", "In", "In", "P", "In", "P", "In", "P", "As", "As", "As", "In", "In", "In", "In", "P", "In", "P", "In", "P", "In", "In", "As", "As", "As", "In", "In", "P", "In", "P", "In", "P", "In", "As", "As", "As", "In", "In", "In", "In", "In", "In", "P", "P", "P", "Ru", "Ru", "Ru", "Ru", "Ru", "Ru", "Ru", "Ru", "Si", "Si", "Si", "Si", "Si", "Ru", "Si", "Si", "Si", "Ru", "Ru", "Ru", "Ru", "Ru", "Ru", "Ru", "Si", "Si", "Ru", "Ru", "Ru", "Ru", "Si", "Si", "Ru", "Ru", "Ru", "Ru", "Ru", "Ru", "Si", "Si", "Ru", "Ru", "Si", "Si", "Ru", "Ru", "Ru", "Ru", "Si", "Si", "Ru", "Ru", "Ru", "Ru", "Si", "Si", "Ru", "Ru", "Ru", "Ru"], "cartesian_positions_angstrom": [[1.793, 5.468, -16.038], [-0.628, 6.427, -16.002], [-3.926, 3.063, -16.007], [-4.611, 6.853, -15.976], [-4.789, 9.629, -15.961], [-6.253, 4.918, -15.917], [-6.762, 8.338, -15.964], [-0.317, 3.481, -15.924], [-2.392, 8.462, -15.872], [-8.252, 6.398, -15.926], [-2.75, 5.269, -15.896], [-1.956, 1.771, -15.803], [3.237, 5.507, -14.136], [-4.661, 4.942, -14.062], [-4.402, 8.18, -14.033], [-0.842, 8.578, -14.012], [-0.319, 4.946, -14.046], [1.691, 3.71, -13.887], [-2.328, 3.686, -13.856], [-3.105, 10.316, -13.801], [-6.431, 6.983, -13.815], [1.028, 6.971, -13.707], [-2.146, 6.56, -13.697], [-0.474, 1.781, -13.415], [-2.862, 8.406, -12.376], [-5.97, 5.403, -12.266], [1.413, 2.362, -12.098], [-2.217, 2.274, -12.025], [-3.268, 5.158, -11.709], [-4.351, 11.798, -11.629], [-0.432, 6.594, -11.423], [-1.949, 8.747, -9.805], [-0.039, 4.632, -9.598], [2.031, 3.012, -9.608], [-4.196, 10.364, -9.493], [-2.061, 2.926, -9.416], [-4.177, 4.451, -9.386], [-6.389, 7.523, -7.499], [-2.116, 7.56, -7.469], [-8.46, 6.008, -7.426], [-0.043, 6.057, -7.405], [2.154, 7.415, -7.391], [-4.224, 6.129, -7.383], [-4.248, 4.501, -5.309], [-4.248, 10.502, -5.309], [0.0, 4.501, -5.309], [-2.124, 8.954, -5.309], [-6.372, 8.954, -5.309], [-2.124, 2.953, -5.309], [-4.248, 6.048, -3.186], [-2.124, 7.501, -3.186], [0.0, 0.047, -3.186], [-6.372, 7.501, -3.186], [0.0, 6.048, -3.186], [-2.124, 1.5, -3.186], [-4.248, 4.501, -1.062], [-4.248, 10.502, -1.062], [0.0, 4.501, -1.062], [-2.124, 8.954, -1.062], [-6.372, 8.954, -1.062], [-2.124, 2.953, -1.062], [-4.248, 6.048, 1.062], [-2.124, 7.501, 1.062], [0.0, 0.047, 1.062], [-6.372, 7.501, 1.062], [0.0, 6.048, 1.062], [-2.124, 1.5, 1.062], [-4.248, 4.501, 3.186], [-4.248, 10.502, 3.186], [0.0, 4.501, 3.186], [-2.124, 8.954, 3.186], [-6.372, 8.954, 3.186], [-2.124, 2.953, 3.186], [-4.248, 6.048, 5.309], [-2.124, 7.501, 5.309], [0.0, 0.047, 5.309], [-6.372, 7.501, 5.309], [0.0, 6.048, 5.309], [-2.124, 1.5, 5.309], [-2.108, 2.981, 7.379], [-6.397, 8.96, 7.416], [-4.254, 4.476, 7.426], [-4.253, 10.471, 7.433], [-0.0, 4.534, 7.456], [-2.131, 8.922, 7.461], [-4.264, 6.045, 9.5], [-2.106, 1.543, 9.505], [-0.04, 0.035, 9.514], [-6.388, 7.432, 9.517], [0.037, 6.113, 9.549], [-2.141, 7.485, 9.661], [-2.104, 3.019, 11.569], [0.121, 4.44, 11.571], [-4.361, 4.476, 11.604], [-4.324, 10.451, 11.633], [-6.375, 8.759, 11.676], [-2.214, 8.878, 11.843], [4.022, 5.82, 13.83], [-4.326, 5.637, 13.914], [0.941, 4.964, 14.012], [-2.513, 2.247, 14.155], [-6.381, 8.076, 14.28], [-2.687, 8.198, 14.365], [-1.74, 5.092, 14.566], [-4.585, 7.656, 15.648], [-7.283, 6.626, 15.878], [2.24, 6.312, 15.933], [-2.038, 6.788, 16.063], [-3.183, 4.135, 16.114], [-2.39, 9.531, 16.173], [1.941, 3.381, 16.199], [-0.381, 4.674, 16.352], [0.079, 7.92, 16.377], [-4.478, 10.666, 16.412], [-0.594, 2.245, 16.41], [-5.167, 5.415, 16.459], [-6.164, 7.603, 18.089], [-2.316, 2.229, 18.148], [1.618, 5.097, 18.144], [-2.417, 8.13, 18.235], [-1.938, 4.656, 18.208], [3.75, 6.254, 18.275], [-4.702, 3.401, 18.329], [-3.879, 6.192, 18.254], [-6.589, 5.272, 18.356], [-4.468, 9.263, 18.252], [-0.324, 6.594, 18.298], [0.367, 2.96, 18.42], [-4.316, 10.936, 20.236], [-0.076, 7.98, 20.317], [-4.636, 7.704, 20.463], [-0.388, 4.711, 20.291], [-2.466, 9.412, 20.328], [1.759, 6.421, 20.24], [-5.11, 5.326, 20.277], [-0.963, 2.298, 20.34], [-7.32, 7.119, 20.292], [-3.024, 4.089, 20.277], [2.097, 3.706, 20.332], [-2.149, 6.692, 20.373], [-0.533, 9.294, 22.324], [3.767, 6.353, 22.323], [-6.114, 7.788, 22.334], [-1.721, 4.643, 22.351], [-6.51, 5.327, 22.315], [-2.337, 2.283, 22.35], [-2.681, 7.996, 22.338], [1.719, 5.064, 22.328], [-3.815, 5.806, 22.334], [0.326, 2.98, 22.348], [-4.423, 9.673, 22.334], [-0.179, 6.55, 22.345], [-4.313, 10.921, 24.413], [-0.08, 8.001, 24.35], [-4.633, 7.714, 24.212], [-0.374, 4.702, 24.44], [-2.443, 9.418, 24.327], [1.755, 6.426, 24.394], [-5.126, 5.348, 24.381], [-0.934, 2.307, 24.372], [-7.314, 7.1, 24.36], [-3.039, 4.105, 24.395], [2.091, 3.699, 24.353], [-2.144, 6.686, 24.322]]}, "structure_relaxed_in_r2scan": {"lattice_angstrom": [[4.248, 6.001, 0.0], [-8.496, 6.001, 0.0], [4.341, -0.229, 42.402]], "species": ["Ru", "Ru", "Ru", "Ru", "Ru", "Si", "Si", "Ru", "Ru", "Ru", "Si", "Si", "Si", "Ru", "Si", "Si", "Si", "Ru", "Ru", "Ru", "Ru", "Ru", "Ru", "Ru", "P", "P", "P", "P", "In", "In", "In", "In", "As", "In", "As", "In", "As", "P", "P", "In", "In", "P", "In", "As", "As", "As", "In", "In", "In", "In", "P", "In", "P", "In", "P", "As", "As", "As", "In", "In", "In", "In", "P", "In", "P", "In", "P", "As", "As", "As", "In", "In", "In", "In", "P", "In", "P", "In", "P", "In", "In", "As", "As", "As", "In", "In", "P", "In", "P", "In", "P", "In", "As", "As", "As", "In", "In", "In", "In", "In", "In", "P", "P", "P", "Ru", "Ru", "Ru", "Ru", "Ru", "Ru", "Ru", "Ru", "Si", "Si", "Si", "Si", "Si", "Ru", "Si", "Si", "Si", "Ru", "Ru", "Ru", "Ru", "Ru", "Ru", "Ru", "Si", "Si", "Ru", "Ru", "Ru", "Ru", "Si", "Si", "Ru", "Ru", "Ru", "Ru", "Ru", "Ru", "Si", "Si", "Ru", "Ru", "Si", "Si", "Ru", "Ru", "Ru", "Ru", "Si", "Si", "Ru", "Ru", "Ru", "Ru", "Si", "Si", "Ru", "Ru", "Ru", "Ru"], "cartesian_positions_angstrom": [[1.823, 5.488, -16.076], [-0.599, 6.467, -15.993], [-3.907, 3.117, -16.06], [-4.572, 6.814, -16.038], [-4.798, 9.608, -16.016], [-6.259, 4.943, -15.945], [-6.814, 8.365, -16.008], [-0.371, 3.551, -15.944], [-2.38, 8.48, -15.902], [-8.243, 6.377, -15.95], [-2.688, 5.258, -15.962], [-1.959, 1.788, -15.837], [3.231, 5.536, -14.132], [-4.678, 4.943, -14.081], [-4.388, 8.134, -14.112], [-0.8, 8.568, -14.072], [-0.358, 4.963, -14.042], [1.678, 3.755, -13.941], [-2.365, 3.678, -13.884], [-3.171, 10.309, -13.825], [-6.44, 7.008, -13.897], [1.037, 6.954, -13.72], [-2.225, 6.599, -13.771], [-0.477, 1.775, -13.387], [-2.971, 8.425, -12.373], [-6.015, 5.416, -12.314], [1.418, 2.364, -12.157], [-2.222, 2.289, -12.026], [-3.281, 5.18, -11.75], [-4.382, 11.753, -11.604], [-0.472, 6.653, -11.429], [-1.896, 8.766, -9.816], [-0.021, 4.618, -9.655], [2.034, 2.974, -9.628], [-4.184, 10.328, -9.471], [-2.048, 2.94, -9.41], [-4.149, 4.505, -9.411], [-6.394, 7.51, -7.474], [-2.1, 7.58, -7.459], [-8.48, 6.008, -7.44], [-0.054, 6.023, -7.445], [2.133, 7.415, -7.382], [-4.207, 6.145, -7.384], [-4.248, 4.501, -5.309], [-4.248, 10.502, -5.309], [0.0, 4.501, -5.309], [-2.124, 8.954, -5.309], [-6.372, 8.954, -5.309], [-2.124, 2.953, -5.309], [-4.248, 6.048, -3.186], [-2.124, 7.501, -3.186], [0.0, 0.047, -3.186], [-6.372, 7.501, -3.186], [0.0, 6.048, -3.186], [-2.124, 1.5, -3.186], [-4.248, 4.501, -1.062], [-4.248, 10.502, -1.062], [0.0, 4.501, -1.062], [-2.124, 8.954, -1.062], [-6.372, 8.954, -1.062], [-2.124, 2.953, -1.062], [-4.248, 6.048, 1.062], [-2.124, 7.501, 1.062], [0.0, 0.047, 1.062], [-6.372, 7.501, 1.062], [0.0, 6.048, 1.062], [-2.124, 1.5, 1.062], [-4.248, 4.501, 3.186], [-4.248, 10.502, 3.186], [0.0, 4.501, 3.186], [-2.124, 8.954, 3.186], [-6.372, 8.954, 3.186], [-2.124, 2.953, 3.186], [-4.248, 6.048, 5.309], [-2.124, 7.501, 5.309], [0.0, 0.047, 5.309], [-6.372, 7.501, 5.309], [0.0, 6.048, 5.309], [-2.124, 1.5, 5.309], [-2.096, 2.984, 7.393], [-6.393, 8.969, 7.42], [-4.251, 4.474, 7.415], [-4.247, 10.481, 7.43], [0.008, 4.55, 7.456], [-2.128, 8.916, 7.476], [-4.256, 6.041, 9.502], [-2.08, 1.582, 9.526], [-0.028, 0.042, 9.526], [-6.374, 7.444, 9.499], [0.072, 6.126, 9.569], [-2.131, 7.482, 9.647], [-2.06, 3.05, 11.632], [0.144, 4.498, 11.613], [-4.345, 4.463, 11.591], [-4.307, 10.473, 11.651], [-6.366, 8.78, 11.667], [-2.205, 8.866, 11.855], [4.057, 5.852, 13.842], [-4.341, 5.576, 13.917], [0.97, 4.948, 14.07], [-2.529, 2.218, 14.193], [-6.377, 8.119, 14.285], [-2.646, 8.194, 14.403], [-1.77, 5.03, 14.594], [-4.563, 7.67, 15.598], [-7.256, 6.628, 15.896], [2.277, 6.297, 15.972], [-2.023, 6.78, 16.091], [-3.278, 4.106, 16.132], [-2.346, 9.554, 16.208], [1.96, 3.362, 16.27], [-0.39, 4.633, 16.358], [0.078, 7.9, 16.408], [-4.458, 10.659, 16.423], [-0.552, 2.216, 16.459], [-5.154, 5.478, 16.468], [-6.166, 7.649, 18.15], [-2.321, 2.183, 18.167], [1.624, 5.091, 18.171], [-2.438, 8.128, 18.273], [-1.932, 4.583, 18.223], [3.776, 6.25, 18.293], [-4.705, 3.362, 18.375], [-3.786, 6.128, 18.258], [-6.537, 5.302, 18.38], [-4.458, 9.31, 18.281], [-0.361, 6.544, 18.34], [0.338, 2.973, 18.476], [-4.326, 10.917, 20.252], [-0.119, 7.972, 20.344], [-4.653, 7.736, 20.429], [-0.414, 4.746, 20.39], [-2.455, 9.411, 20.354], [1.752, 6.411, 20.256], [-5.1, 5.35, 20.306], [-0.977, 2.301, 20.365], [-7.306, 7.115, 20.325], [-3.028, 4.066, 20.306], [2.061, 3.702, 20.353], [-2.203, 6.684, 20.41], [-0.501, 9.319, 22.366], [3.762, 6.295, 22.329], [-6.073, 7.736, 22.357], [-1.767, 4.652, 22.382], [-6.52, 5.297, 22.338], [-2.319, 2.258, 22.38], [-2.61, 8.008, 22.373], [1.642, 5.055, 22.334], [-3.867, 5.853, 22.364], [0.327, 2.918, 22.365], [-4.418, 9.635, 22.35], [-0.205, 6.616, 22.377], [-4.373, 10.913, 24.451], [-0.092, 7.994, 24.386], [-4.658, 7.734, 24.285], [-0.397, 4.732, 24.392], [-2.481, 9.428, 24.364], [1.784, 6.403, 24.401], [-5.139, 5.352, 24.396], [-0.936, 2.328, 24.405], [-7.319, 7.075, 24.372], [-3.046, 4.1, 24.423], [2.046, 3.677, 24.326], [-2.19, 6.699, 24.363]]}}], "notes_on_the_results": {"notes": ["at electron barriers under 0.10 eV the Fermi level is inside r²SCAN's own conduction band, whose electrons may hold the barrier up"]}, "run_times": ["structure search with the learned potential PET-MAD (164 atoms): 669 s on 16 vCPUs (Intel Xeon).", "r²SCAN relaxation in our DFT code (164 atoms): 483 s on 16 vCPUs (AMD EPYC).", "r²SCAN single point in our DFT code (164 atoms): 397 s on 60 vCPUs (AMD EPYC)."]}